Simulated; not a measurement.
{"formula": "ZrTi3Sb2P2", "space_group": "P3m1", "property": "plasma frequency and Fermi velocity", "method": {"name": "r²SCAN", "program": "The DFT code and BoltzTraP2 26.3.1", "known_error": "In our tests on 28 metals, its plasma frequencies missed the measured ones by 13% in the median and were mostly too high, most of all in the magnets Fe and FeSn, at 1.7 and 2.6 times the measured."}, "notes": ["BoltzTraP2 interpolated the bands from 3328 irreducible k-points. The sums over the Fermi surface are at 300 K, without spin–orbit coupling. The plasma frequency is Drude's, unscreened. All electrons are taken to have one mean free path λ, which isn't calculated. Correlations that make electrons heavier are left out."], "structure": {"cell": {"a": 3.693, "c": 12.753}, "sites": [["Zr", "1a", 0, 0, 0], ["Ti", "1a", 0, 0, 0.3041], ["Ti", "1b", "1/3", "2/3", 0.4995], ["Ti", "1b", "1/3", "2/3", 0.7904], ["Sb", "1a", 0, 0, 0.6449], ["Sb", "1b", "1/3", "2/3", 0.1601], ["P", "1c", "2/3", "1/3", 0.4019], ["P", "1c", "2/3", "1/3", 0.8859]], "relaxed_in": "r²SCAN", "starting_structure": "a calculated one from the Open Quantum Materials Database"}, "values": {"plasma_frequency_eV": 2.17, "rms_fermi_velocity_1e5_m_per_s": 3.22, "resistivity_times_mean_free_path_1e-16_ohm_m2": 36.5, "lowest_plasma_frequency_eV": 1.9, "highest_plasma_frequency_eV": 2.3, "resistivity_times_mean_free_path_along_best_axis_1e-16_ohm_m2": 32.0, "resistivity_times_mean_free_path_along_worst_axis_1e-16_ohm_m2": 50.7}, "ground_state": {"method": "r²SCAN", "program": "dft", "energy_above_hull_meV_per_atom": 9, "magnetic_order": "none"}, "notes_on_the_results": {"notes": ["The plasma frequency is 2.30 eV in the ab plane and 1.90 along c, with a root mean square of 2.17. On their own k-mesh, these sums have 0.33 states per eV and atom at the Fermi level.", "The resistivity times λ is 32.0 × 10⁻¹⁶ Ω m² in the ab plane and 50.7 along c, with a harmonic mean of 36.5."]}, "run_times": {"this_property": ["r²SCAN single point with band energies (8 atoms, 324 k-points, bands at 77 k-points): 19 s on 4 vCPUs (AMD EPYC).", "r²SCAN single point with band energies, 9 runs (8 atoms, 324 k-points): from 11 s (bands at 182 k-points) to 38 s (bands at 1,664 k-points) on 16 vCPUs (AMD EPYC), summing to 3.3 min.", "BoltzTraP2, band interpolation and Boltzmann transport, 4 runs (8 atoms): from 5 s (9 bands, 77 irreducible k-points) to 14 s (9 bands, 1,230 irreducible k-points) on 4 vCPUs (AMD EPYC), summing to 30 s.", "BoltzTraP2, band interpolation and Boltzmann transport (8 atoms, 9 bands, 3,328 irreducible k-points): 78 s on 32 vCPUs (AMD EPYC).", "Together these used 97 vCPU-minutes."]}}